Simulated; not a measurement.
{"step": "MoOCl4* → MoCl4* + O*", "covered_by": "H*, 6 in the cell, or 5.3 a nm²", "face": "Mo(110)", "about": "Part of a network of reactions for the thermal atomic layer deposition of Mo on itself. The slab was cut from the crystal at rev-vdW-DF2's lattice (a = 3.149 Å), and is 6.7 Å thick, with its lowest 50% of atoms held. In rev-vdW-DF2's tests of this slab with Cl, CO and an adatom, a finer k-mesh than the energies' moved an energy of adsorption by up to 0.03 eV (1.5%), a wider cell (where the site was the same) by 0.02 eV (0.8%), and more held layers by 0.02 eV (0.9%), where the percentages are of those energies' mean size. ", "method": "Plane-wave PAW DFT in our DFT code. rev-vdW-DF2 made the structures and vibrations, from starts that learned potentials proposed, and r²SCAN+rVV10, optB88-vdW and RPBE are single points on those structures. optB88-vdW is close kin to rev-vdW-DF2, so their agreement shows little. RPBE has no dispersion, so it binds large fragments too weakly, to the slab and to each other. A star marks what is adsorbed. Energies are electronic, with no zero-point energy unless they say so. PET-MAD ran with D3 dispersion. The slab is Mo64, with its lowest 32 atoms held, in a cell of 1.12 nm² by 25 Å, with a dipole correction. Its k-mesh is 2×2 shifted for structures and 3×3 for energies, which are extrapolated from a Gaussian smearing of 0.2 eV. Each energy had a search for lower electronic states. rev-vdW-DF2's also tested for a magnet, and the other methods have spin only where it found one. In a bond or a structure the slab's atoms are marked (s) and the layer's (l), and z is from the slab's highest atom under the layer alone. Atoms count as bonded within 1.22 times the sum of their covalent radii plus 0.1 Å, and hollows of different stacking aren't told apart. Wavenumbers are with the slab held still, so by the reduced mass the stretch of a bond to one of its atoms is too low, by up to about half where that atom is much the lighter. The layer is held still too, so the stretch of a heavy atom's bond to one of its light atoms can be several times too low. The layer's copies are spectators, and whatever the equation names is added to them. Every structure has that same count, which stay whole on the slab but are arranged anew, and its energy is taken against the layer alone, as its own search arranged it, which needn't be the lowest way. What is added can squeeze the spectators into the rest of a small cell, which can cost more than on a wide face at this coverage. Only a metal atom that is added, bare or in a complex, may bond to spectators, and not if one of its ligands is their like. Any other bond to one counts as another species, and so as another step. Whether such a layer would form, or last at a process's temperature, isn't tested here. Each reactant and product is at its lowest found, in a cell of its own with the whole layer. But MoOCl4* was sought by landing the free molecule, so a lower form may lie behind a barrier. A path may pass through such a form, and the values still count from the given one.", "the_layer_alone_in_rev-vdW-DF2": {"copies_by_their_bonds": {"H to 3 Mo": 6}}, "search": "The learned potential PET-MAD began 18 scans and 40 guesses with the bonds half made, tried tops in 80 further arrangements of the spectators, and refined the lowest. DFT tried 3 of its lowest paths, and a lower one may exist. Moves between sites, of the spectators too, are taken to be faster than the step.", "known_errors": ["Against 15 barriers of small molecules on Ru, Rh, Ir and NiAl, derived from measurements (three are those of functionals that match molecular beams, one of them RPBE), the mean absolute error was 0.41 eV (46% of the mean size) in rev-vdW-DF2, 0.50 (55%) in r²SCAN+rVV10, 0.35 (39%) in optB88-vdW and 0.16 (18%) in RPBE. On average rev-vdW-DF2 put the 7 from the gas 0.56 eV (77%) too low, the 5 splittings on the surface 0.29 eV (31%) too low and the 3 recombinations 0.28 eV (22%) too high. In rev-vdW-DF2, 29 differences between them of over 0.2 eV (0.87 on average) were 58% off, and 86% had the right sign. So rev-vdW-DF2 missed our pass mark (0.2 eV and 25%, with differences under 50% off and 85% right in sign). RPBE met it. Trends between faces are barely tested. No measured case had a halogen, a precursor or a large ligand, or was on Mo or a silicide.", "In all 26 whole reactions that were checked against tabulated enthalpies (of metal halides, carbonyls and RuO₄), all four methods put the way from the gaseous precursor to the film too far uphill, by a mean 1.6 to 1.9 eV a molecule (47% to 57% of the mean size). Their spread doesn't show this error, and how it's shared among the steps is unknown.", "That check is of clean faces. Among spectators only two values were checked, water's binding among O on Ru and CO's barrier to burning among O on Rh (with 0.44 of a layer, against the measured 0.5), and the mean absolute error was 0.18 eV (20% of the mean size) in rev-vdW-DF2, 0.33 (37%) in r²SCAN+rVV10, 0.18 (21%) in optB88-vdW and 0.27 (30%) in RPBE. These are too few for a pass.", "A lower arrangement may exist. A fragment that is no step's reactant has seldom had such a start.", "Of 161 random states and tops on covered faces, a search twice as long from another seed found one lower by over 0.1 eV for 29 (18%), by 1.12 eV at most, and only a higher one for 25. It found one for 1 of the 2 that had none.", "In 14 random cases with no spin in the narrower cells, VASP's r²SCAN+rVV10 gave the saddles' heights over their two ends within 0.008 eV of this program's on average (1.0% of their mean size), and 0.04 eV at worst."], "outcome": "The top is a saddle that was converged on DFT's forces, with a negative curvature along its mode. DFT relaxations from its two sides gave the structures before and after it. Those could stop at 0.05 eV/Å, so either may be a shelf and no true minimum.", "top_above_the_reactants_eV": {"covered": {"rev-vdW-DF2": -0.01, "r²SCAN+rVV10": 0.0, "optB88-vdW": -0.02, "RPBE": -0.03, "range": "0.03 eV, of values near zero (0.02 eV without RPBE)"}, "clean": {"rev-vdW-DF2": 0.16, "r²SCAN+rVV10": 0.18, "optB88-vdW": 0.12, "RPBE": 0.12}}, "top_above_the_free_molecule_eV": {"covered": {"rev-vdW-DF2": -5.85, "r²SCAN+rVV10": -6.51, "optB88-vdW": -5.79, "RPBE": -3.63, "range": "2.88 eV, 53% of their mean size (0.72 eV without RPBE)", "signs": "agree"}, "clean": {"rev-vdW-DF2": -5.92, "r²SCAN+rVV10": -6.61, "optB88-vdW": -5.86, "RPBE": -3.76}}, "rise_of_the_top_from_the_clean_face_eV": {"rev-vdW-DF2": 0.07, "r²SCAN+rVV10": 0.1, "optB88-vdW": 0.07, "RPBE": 0.13, "range": "0.06 eV, of values near zero (0.03 eV without RPBE)", "signs": "agree"}, "rates": {"about": "By transition-state theory, at kT/h over the highest in free energy of the top and the two sides, with no tunnelling, diffusion or count of equivalent paths. Where two fragments meet, a constant is per site, and is to be multiplied by both coverages. The adsorbate's atoms vibrate harmonically on a rigid slab, with imaginary modes and those under 50 cm⁻¹ raised to that, which understates the entropy of what is loosely bound. They leave out the layer's own vibrations and the entropy of its arrangements. The products apart have no energy here, so no rise to them is counted.", "°C": [200, 300, 400], "forward": {"rev-vdW-DF2_zero_point_change_to_the_top_eV": 0.0, "rev-vdW-DF2_prefactor_over_the_top_at_300_°C_per_s": "2.1e+12", "log10_rate_constant_per_s": {"rev-vdW-DF2": [12.5, 12.5, 12.5], "r²SCAN+rVV10": [12.4, 12.4, 12.4], "optB88-vdW": [12.5, 12.5, 12.5], "RPBE": [12.6, 12.6, 12.6], "range": [0.2, 0.2, 0.2], "range_without_RPBE": [0.1, 0.1, 0.1]}}, "from_the_gas": {"about": "Of an ideal gas that is trapped at every collision, and then either leaves or takes this step, on 15 sites a nm². It assumes a free way to where the path begins, which may be a ready hole in the layer, so the real chance may be orders of magnitude lower.", "collisions_per_site_and_s_at_10_Pa": [5100.0, 4600.0, 4300.0], "log10_chance_per_collision_if_the_way_in_is_free": {"rev-vdW-DF2": [0.0, 0.0, 0.0], "r²SCAN+rVV10": [0.0, 0.0, 0.0], "optB88-vdW": [0.0, 0.0, 0.0], "RPBE": [0.0, 0.0, 0.0], "range": [0.0, 0.0, 0.0], "range_without_RPBE": [0.0, 0.0, 0.0]}}}, "in_rev-vdW-DF2": {"apart": {"MoOCl4*": "Mo to 3 Mo; Cl to 2 Mo (×3); O to 3 Mo", "MoCl4*": "Mo to 4 Mo; Cl to 1 Mo (×2); Cl to 2 Mo; Cl to 3 Mo"}, "along_the_path": {"before": {"eV_against_the_top_on_the_structures_mesh": -0.01, "parting_Mo1–O6_Å": 2.4, "bonded": "Mo to 3 Mo; Cl to 2 Mo (×3); O to 3 Mo"}, "top": {"eV_against_the_top_on_the_structures_mesh": 0.0, "parting_Mo1–O6_Å": 2.6, "bonded": "Mo to 3 Mo; Cl to 2 Mo (×3); O to 3 Mo"}, "after": {"eV_against_the_top_on_the_structures_mesh": -0.43, "parting_Mo1–O6_Å": 3.5, "bonded": "Mo to 4 Mo; Cl to 3 Mo; Cl to 1 Mo; Cl to 2 Mo (×2); O to 3 Mo"}}, "at_the_top": {"bonds_to_the_slab_Å": {"Mo1–Mo(s)": [2.5, 2.75, 2.76], "Cl2–Mo(s)": [2.54, 2.62], "Cl3–Mo(s)": [2.49, 2.74], "Cl5–Mo(s)": [2.51, 2.56], "O6–Mo(s)": [2.01, 2.09, 2.1]}, "own_bonds_Å": {"Mo1–Cl2": 2.45, "Mo1–Cl3": 2.46, "Mo1–Cl4": 2.33, "Mo1–Cl5": 2.62}, "bader_charge_e": -2.18, "bader_charges_e": {"Mo1": 1.03, "Cl2": -0.55, "Cl3": -0.54, "Cl4": -0.53, "Cl5": -0.55, "O6": -1.06}, "work_function_eV": {"the_layer_alone": 4.86, "with_it": 5.34}, "wavenumbers_cm-1": "39 57 67 95 109 126 150 179 190 202 213 241 258 273 334 356 380 497", "to_the_nearest_spectators_Å": ["O6–H(l) 2.69", "Cl2–H(l) 2.90", "Cl5–H(l) 3.04"], "structure_Å": "Mo1 0.00 0.00 2.11; Cl2 2.40 -0.47 2.27; Cl3 -1.09 -2.21 2.21; Cl4 -1.00 0.63 4.12; Cl5 1.18 2.34 2.21; O6 -2.46 0.10 1.29; Mo(s) -0.03 -1.76 0.00; Mo(s) -1.00 0.91 0.01; Mo(s) 1.70 0.91 0.15; Mo(s) 2.65 -1.66 0.03; Mo(s) -2.80 -1.62 0.15; Mo(s) 0.75 3.48 0.02; Mo(s) -3.76 0.94 0.00; H(l) -3.32 2.65 1.13; H(l) 3.94 -2.60 1.06; H(l) 1.21 5.14 1.03"}}, "doubts": ["The barrier to getting through the layer from the gas has no estimate here, and may be what limits this step.", "Some of these results are doubtful; see the notes after them."], "notes_on_the_results": {"doubts": ["In rev-vdW-DF2 4 of 7 starts of MoOCl4* didn't stay as they were. The lowest of those became MoOCl3* + Cl*, 0.74 eV below the given state, which may be short-lived.", "On PET-MAD 24 of 56 starts of MoOCl4* broke up, so it may split where it reaches the slab, as most of those starts put it in a ready hole in the layer. Its state is only the lowest that stayed whole.", "In rev-vdW-DF2 2 of 4 starts of MoOCl4* on the clean face didn't stay as they were. The lowest of those became MoOCl2* + 2 Cl*, 1.17 eV below the given state, which may be short-lived.", "On PET-MAD 63 of 64 starts of MoOCl4* on the clean face broke up, so it may split as it lands. Its state is only the lowest that stayed whole.", "On PET-MAD 19 of 56 starts of MoCl4* broke up, so it may split where it reaches the slab, as most of those starts put it in a ready hole in the layer. Its state is only the lowest that stayed whole.", "In rev-vdW-DF2 4 of 5 starts of MoCl4* on the clean face didn't stay as they were. The lowest of those became MoCl2* + 2 Cl*, 0.98 eV below the given state, which may be short-lived.", "On PET-MAD 63 of 64 starts of MoCl4* on the clean face broke up, so it may split as it lands. Its state is only the lowest that stayed whole.", "On a rigid slab the saddle has no imaginary mode, so its lowest one is left out of the rates."]}, "run_times": ["a search for a fragment's layers with the learned potential PET-MAD (90 atoms): 822 s on 16 vCPUs (AMD EPYC).", "anneals by molecular dynamics, and relaxations with a learned potential, and not DFT (70 atoms): 67 s on one shared H100.", "relaxations with a learned potential, and not DFT (70 atoms): 1 s on one shared H100.", "rev-vdW-DF2 relaxation of a slab in our DFT code, 4 runs (70 atoms): 33 to 42 s each on 16 vCPUs (AMD EPYC).", "rev-vdW-DF2 single point on a slab in our DFT code, with a search for lower electronic states, 4 runs (70 to 76 atoms): 22 to 339 s each on 16 vCPUs (AMD EPYC).", "a search for a fragment's poses with the learned potential PET-MAD (70 atoms): 375 s on 16 vCPUs (AMD EPYC).", "a search for a step's saddles with the learned potential PET-MAD, 2 runs (70 to 76 atoms): 1,481 to 1,803 s each on 16 vCPUs (AMD EPYC).", "a search for a fragment's poses among spectators with the learned potential PET-MAD (76 atoms): 639 s on 16 vCPUs (AMD EPYC).", "rev-vdW-DF2 search for a saddle and its ends in our DFT code, with the learned potential PET-MAD choosing the steps (76 atoms): 2,736 s on 16 vCPUs (AMD EPYC).", "r²SCAN+rVV10 single point on a slab in our DFT code, with a search for lower electronic states, 2 runs (70 to 76 atoms): 117 to 154 s each on 16 vCPUs (AMD EPYC).", "optB88-vdW single point on a slab in our DFT code, with a search for lower electronic states, 2 runs (70 to 76 atoms): 33 to 49 s each on 16 vCPUs (AMD EPYC).", "RPBE single point on a slab in our DFT code, with a search for lower electronic states, 2 runs (70 to 76 atoms): 31 to 41 s each on 16 vCPUs (AMD EPYC).", "rev-vdW-DF2 force constants of an adsorbate by finite differences in our DFT code (76 atoms): 406 s on 16 vCPUs (AMD EPYC)."]}